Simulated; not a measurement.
{"formula": "Ba3GeO", "space_group": "I4/mcm", "property": "Raman spectrum", "method": {"name": "harmonic modes at Γ, from force constants by displacements in r²SCAN+rVV10, and Raman tensors by perturbation theory in r²SCAN, with Placzek's formula for a powder's areas at 532 nm and 300 K, off resonance", "program": "The DFT code, with our own scripts for the modes, their symmetries and their areas", "known_error": "In our tests on 40 insulators, half of 110 measured Raman lines were met within 1.4%, and nine in ten within 7%; none of those crystals had an imaginary mode at Γ."}, "notes": ["Strongest means of largest area. Widths aren't calculated, and a narrow line may stand taller.", "A mode whose frequency is imaginary or zero has no Raman strength.", "A negative frequency is an imaginary one."], "caution": "Some of these results are doubtful; see the notes after them.", "structure": {"cell": {"a": 7.524, "c": 10.747}, "sites": [["Ba", "4a", 0, 0, 0.25], ["Ba", "8h", 0.1987, 0.6987, 0], ["Ge", "4b", 0, 0.5, 0.25], ["O", "4c", 0, 0, 0]], "relaxed_in": "r²SCAN+rVV10", "starting_structure": "a calculated one from the Open Quantum Materials Database"}, "values": {"lines_allowed_by_symmetry": 7, "strongest_line_cm-1": null, "strongest_line_percent_of_area": null, "strongest_line_efficiency_1e-9_per_cm_per_sr": null, "total_efficiency_1e-9_per_cm_per_sr": null, "lines": [{"frequency_cm-1": -26, "symmetry": "Eg", "area_percent_of_strongest": null, "kinetic_energy_and_motion": "Ba 97%"}, {"frequency_cm-1": 58, "symmetry": "A1g", "area_percent_of_strongest": null, "kinetic_energy_and_motion": "Ba 100%"}, {"frequency_cm-1": 71, "symmetry": "B1g", "area_percent_of_strongest": null, "kinetic_energy_and_motion": "Ba 100%"}, {"frequency_cm-1": 87, "symmetry": "Eg", "area_percent_of_strongest": null, "kinetic_energy_and_motion": "Ge 92%"}, {"frequency_cm-1": 97, "symmetry": "B2g", "area_percent_of_strongest": null, "kinetic_energy_and_motion": "Ge 56%, Ba 44%"}, {"frequency_cm-1": 99, "symmetry": "Eg", "area_percent_of_strongest": null, "kinetic_energy_and_motion": "Ba 95%"}, {"frequency_cm-1": 122, "symmetry": "B2g", "area_percent_of_strongest": null, "kinetic_energy_and_motion": "Ba 56%, Ge 44%"}], "optical_modes_by_where_symmetry_allows_them": {"Raman": "A1g + B1g + 2B2g + 3Eg", "infrared": "3A2u + 5Eu", "neither Raman nor infrared": "A1u + 2A2g + B1u"}, "mean_electronic_permittivity": null}, "ground_state": {"method": "r²SCAN+rVV10", "program": "dft", "energy_above_hull_meV_per_atom": 9, "magnetic_order": "none"}, "notes_on_the_results": {"notes": ["In r²SCAN+rVV10 the crystal has almost no gap, so any laser would be in resonance.", "In r²SCAN+rVV10 the least direct gap is only 0.17 eV, under our limit of 0.7 eV, below which a response of third order depends strongly on the gap, and may not be converged. So the lines' areas, the permittivity and any longitudinal frequency are unsettled, and nothing that rests on them counts as a value.", "By the unsettled areas, the line of largest area above 50 cm⁻¹, at 58 cm⁻¹ and of symmetry A1g, has an efficiency of 2498830 × 10⁻⁹ per cm and steradian, and 97% of the area of all the lines above 50 cm⁻¹. Together, they have 2565274 × 10⁻⁹ per cm and steradian.", "In the vibration at 58 cm⁻¹, with the largest move of an atom taken as 0.1 Å, the first-order changes of length include 0.00 to +0.02 Å for Ba–O (2.69 to 2.72 Å long, and changing most at 2.72) and −0.06 to 0.00 Å for Ba–Ge (3.42 to 3.76 Å long, and changing most at 3.42).", "For the three strongest lines by the unsettled areas, the sites with at least 15% of the kinetic energy are: Ba2 (100%) in the A1g line at 58 cm⁻¹; Ge (56%) and Ba2 (44%) in the B2g line at 97 cm⁻¹; Ba2 (55%) and Ba1 (39%) in the Eg line at 99 cm⁻¹. An element's sites are numbered in the structure's order.", "With a least direct gap of only 0.17 eV in r²SCAN+rVV10, the Raman strengths are rough, and in our test a gap of 1.2 eV gave ZnO the wrong strongest line. They grow fast as a gap narrows, so any error in the gap shows in them, and a laser of 2.33 eV that is near the real gap, or above it, gives other strengths, by resonance.", "An imaginary frequency means that in r²SCAN+rVV10 the crystal would distort along that vibration. Moving the atoms along the vibration at 26i cm⁻¹ would lower the space group to C2/c or C2/m, or further, depending on how its components are combined.", "Its harmonic spectrum, by frozen waves, has a mode of 26i cm⁻¹ at Γ, so the crystal may distort at 0 K, and all of this is for the undistorted structure.", "The remaining notes are on the crystal's structure and ground state.", "The crystal lies 9 meV per atom above another structure of this formula, one from the Materials Project in space group Pnma.", "In r²SCAN+rVV10, a gap as narrow as this crystal's is often half the real one, or less."]}, "run_times": {"this_property": ["r²SCAN+rVV10 finite-difference Γ-point phonons with their ground state (10 atoms, 5×5×5 k-mesh): 61 s on 16 vCPUs (AMD EPYC).", "r²SCAN+rVV10 finite-difference Γ-point phonons with their ground state (10 atoms, 8×8×8 k-mesh): 3.6 min on 16 vCPUs (Intel Xeon).", "r²SCAN DFPT Raman tensors and χ⁽²⁾ with their ground state (10 atoms, 3×3×3 k-mesh, 10×10×10 k-mesh for the density and further k-points of its own for the field's response): 50 min on 16 vCPUs (Intel Xeon).", "Together these used 15 vCPU-hours."]}}